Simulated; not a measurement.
{"formula": "K2CuBr3", "space_group": "Pnma", "property": "dielectric response", "method": {"name": "r²SCAN perturbation theory for the field, and r²SCAN+rVV10 finite displacements for the vibrations, at 0 K", "program": "dft", "known_error": "In our tests against measurements, in r²SCAN, electronic permittivities under 5, in transition metals' compounds, were typically 10% off (4 crystals), and static ones under 20 were 4% off (85, mostly measured at room temperature)."}, "notes": ["Our six compounds of Cu had electronic permittivities 15 to 38% too high.", "The indices and the reflectance, at normal incidence, hold well below the gap and above the vibrations, and the polarisability is by Clausius and Mossotti's relation. A single permittivity is a mean over directions, and the single index and the reflectance follow from the mean electronic permittivity. The principal indices are listed lowest first, and the birefringence is their spread.", "Tensors have x along a and y in the plane of a and b, and a Born tensor is that of the atom at its site's listed position, with a row for each direction of the field. An element's sites are numbered in the structure's order.", "The listed frequencies are harmonic, at Γ and transverse, with each degenerate set given once. Stability away from Γ wasn't calculated.", "The remaining notes are on the crystal's structure and ground state.", "r²SCAN binds monovalent Cu in halides too weakly against divalent Cu and the metal, by 0.3 to 0.5 eV for each Cu atom in our tests against measurement. So it makes the real CuCl, CuBr and CuI unstable, and halides with less Cu too stable.", "r²SCAN+rVV10 puts Cu's and Ag's filled d levels too high, so such a compound's gap is typically 1 to 2 eV too narrow, and can close."], "values": {"static_permittivity": 5.58, "electronic_permittivity": 3.11, "ionic_permittivity": 2.47, "refractive_index": 1.76, "principal_refractive_indices": [1.734, 1.756, 1.803], "birefringence": 0.069, "reflectance_below_the_gap": 0.076, "electronic_polarisability_Å3_per_formula_unit": 17.1, "static_permittivity_tensor": [[5.33, 0, 0], [0, 5.93, 0], [0, 0, 5.48]], "electronic_permittivity_tensor": [[3.08, 0, 0], [0, 3.25, 0], [0, 0, 3.01]], "born_charges_e": [{"site": "K1", "mean": 1.16, "tensor": [[1.3, 0, 0.12], [0, 1.03, 0], [0.13, 0, 1.14]]}, {"site": "K2", "mean": 1.2, "tensor": [[1.08, 0, -0.1], [0, 1.18, 0], [-0.04, 0, 1.34]]}, {"site": "Cu", "mean": 0.94, "tensor": [[0.93, 0, 0.01], [0, 1.17, 0], [-0.05, 0, 0.72]]}, {"site": "Br1", "mean": -1.09, "tensor": [[-1.14, 0, 0.14], [0, -0.92, 0], [0.14, 0, -1.21]]}, {"site": "Br2", "mean": -1.12, "tensor": [[-0.84, 0, 0.07], [0, -1.53, 0], [0.03, 0, -0.99]]}, {"site": "Br3", "mean": -1.09, "tensor": [[-1.33, 0, -0.12], [0, -0.92, 0], [0, 0, -1.01]]}], "infrared_active_frequencies_cm-1": [43, 49, 51, 52, 62, 71, 72, 76, 85, 94, 105, 106, 108, 117, 117, 120, 121, 124, 126, 134, 137, 140, 146, 157, 158, 169, 169], "permittivity_that_each_adds": [0.02, 0.0, 0.06, 0.0, 0.0, 0.0, 0.0, 0.01, 0.01, 0.0, 0.0, 0.17, 0.11, 0.0, 0.03, 0.68, 0.35, 0.2, 0.02, 0.15, 0.39, 0.07, 0.08, 0.05, 0.03, 0.0, 0.02], "other_optical_frequencies_cm-1": [31, 34, 37, 41, 43, 47, 48, 49, 50, 52, 57, 61, 64, 65, 70, 72, 74, 87, 89, 100, 103, 107, 108, 115, 115, 116, 117, 118, 120, 123, 131, 134, 135, 136, 137, 139, 140, 156, 159, 160, 171, 171], "highest_polar_longitudinal_frequency_cm-1": 180}, "structure": {"cell": {"a": 12.457, "b": 4.255, "c": 13.088}, "sites": [["K", "4c", 0.0142, 0.25, 0.1773], ["K", "4c", 0.1772, 0.25, 0.5163], ["Cu", "4c", 0.2554, 0.25, 0.8036], ["Br", "4c", 0.131, 0.25, 0.948], ["Br", "4c", 0.2774, 0.25, 0.2093], ["Br", "4c", 0.4421, 0.25, 0.8624]], "relaxed_in": "r²SCAN+rVV10", "starting_structure": "a calculated one from the Materials Project"}, "ground_state": {"method": "r²SCAN+rVV10", "program": "dft", "energy_above_hull_meV_per_atom": 3, "magnetic_order": "none"}, "notes_on_the_results": {"notes": ["Of the 2.47 that the ions add to the mean permittivity, 0.68 comes from the vibration at 120 cm⁻¹ (kinetic energy 71% K and 28% Br), 0.39 from that at 137 cm⁻¹ (66% K and 26% Br) and 0.35 from that at 121 cm⁻¹ (72% K and 21% Br). The lowest vibration that adds 0.1 or more is at 106 cm⁻¹ (79% K and 16% Br), and adds 0.17. The polar vibrations' mean frequency, weighted by what each adds and taken over inverse squares, is 123 cm⁻¹. That leaves out those under 76 cm⁻¹, which together add only 0.09.", "The lowest optical vibration's kinetic energy is 68% Br, 19% K and 14% Cu, and the highest one's 48% Br, 37% Cu and 16% K.", "The structure's symmetry forbids piezoelectricity."]}, "run_times": {"this_property": ["r²SCAN+rVV10 finite-difference Γ-point phonons with their ground state (24 atoms, 24 k-points): 4.6 min on 16 vCPUs (Intel Xeon).", "r²SCAN DFPT permittivity and Born charges with their ground state (24 atoms, 24 k-points, further k-points of its own for the field's response): 48 s on 16 vCPUs (AMD EPYC).", "Together these used 86 vCPU-minutes."]}}